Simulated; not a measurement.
{"formula": "MnSn2O6", "space_group": "P4_2/mnm", "property": "magnetic ordering temperature, exchange couplings and magnons", "method": {"name": "r²SCAN+U (U = 1.7 eV on Mn) fit to collinear orders' energies, with a classical Monte Carlo", "program": "The DFT code and UppASD 6.0.2", "known_error": "On oxides and fluorides with a U it was mostly too low, and came within a quarter of the measured ordering temperature for 7 of 9 in our first test but only 1 of 11 in a second, where it gave 0.1 to 2 times the measured one, and it was far too high for a ferromagnetic iodide."}, "notes": ["The couplings are from the energies of collinear orders, with the relaxed crystal held. 13 runs were made, in cells of up to 36 atoms. The k-meshes have 24 to 75 points.", "The Curie–Weiss temperature is much rougher than an ordering temperature, and can have the wrong sign where couplings compete.", "A coupling's neighbours are the number of such pairs that an atom of its first site has, on average.", "With the same couplings, quantum spins S would have mean-field and Curie–Weiss temperatures (S + 1)/S times as large as these classical ones.", "With a U the couplings and magnons may still be too strong. Classical spins order too low, which can hide that in the temperature.", "The values leave out spin–orbit coupling.", "The remaining notes are on the crystal's structure and ground state.", "In our tests on oxides, the gap in r²SCAN with a U missed measured ones by 0.5 eV on average, and was about as often too wide as too narrow.", "r²SCAN+U can choose the wrong magnetic order, or give one to a crystal that really has none."], "structure": {"cell": {"a": 4.641, "c": 9.306}, "sites": [["Mn", "2a", 0, 0, 0], ["Sn", "4e", 0, 0, 0.3339], ["O", "4f", 0.2928, 0.2928, 0], ["O", "8j", 0.3123, 0.3123, 0.3425]], "relaxed_in": "r²SCAN+U (U = 1.7 eV on Mn)", "starting_structure": "a calculated one from the Alexandria database"}, "values": {"curie_temperature_K": 20, "mean_field_temperature_K": 29, "curie_weiss_temperature_K": 29, "model_keeps_the_order": true, "magnon_bandwidth_meV": 12, "spin_wave_stiffness_meV_Å2": 14, "exchange_stiffness_pJ_per_m": 0.17, "mean_spins_with_what_they_induce_μB": {"Mn": 3.0}, "chief_couplings": [{"pair": "Mn–Mn", "distance_Å": 5.69, "neighbours": 8, "J_meV": 1.09}, {"pair": "Mn–Mn", "distance_Å": 6.56, "neighbours": 2, "J_meV": -0.62}]}, "ground_state": {"method": "r²SCAN+U", "program": "dft", "energy_above_hull_meV_per_atom": 40, "magnetic_order": "ferromagnetic"}, "notes_on_the_results": {"notes": ["They are fitted to E = −Σ J e·e over pairs of unit vectors, so a positive J favours parallel spins. There are 4 couplings, out to 9.3 Å, which take in those of longer bonds. Of the couplings, 2 are too small to tell from none, and taken as none. The fit has no separate term for 2 bonds within that reach. The fit misses the energies by 0.04 meV per spin, where those energies span 8.8 meV per spin.", "All of one atom's couplings add up to: Mn +7.51 meV.", "In the model this order is stable against every small turn, so no spiral, canting or other order lies lower.", "The magnons are from linear spin-wave theory without anisotropy. Their stiffness is the geometric mean of three principal values that run from 6.8 to 63 meV Å²."]}, "run_times": {"this_property": ["r²SCAN+U single point, 3 runs (36 atoms, spin-polarised): from 13 s (24 k-points) to 16 s (32 k-points) on 16 vCPUs (AMD EPYC), summing to 44 s.", "r²SCAN+U single point, 10 runs (spin-polarised): from 16 s (18 atoms, 75 k-points) to 43 s (36 atoms, 24 k-points) on 4 vCPUs (AMD EPYC), summing to 5.2 min.", "UppASD, classical Heisenberg Monte Carlo temperature scan with the model's ground state and spin waves (2 spins and 10 couplings per cell, supercells of some thousands of spins): 19 s on 16 vCPUs (AMD EPYC).", "Together these used 38 vCPU-minutes."]}}